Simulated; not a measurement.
{"formula": "Pb3I4Br2", "space_group": "R-3m", "property": "spin–orbit splittings at the band edges", "method": {"name": "r²SCAN with spin–orbit coupling", "program": "dft", "known_error": "In our tests on 11 semiconductors with no atom heavier than tellurium, r²SCAN's split-off energies were typically 5% under the measured ones (in Carrier and Wei, arXiv:cond-mat/0403409), while its gaps are usually too narrow, and its spin splittings have had only one test against measurement (Sakano et al., arXiv:1205.3005)."}, "notes": ["The bands, and so the gap, were made self-consistent with spin–orbit coupling, with no atom moved.", "The crystal has an inversion, which with time reversal keeps every level twofold, so no band's spins are split.", "The ground state's gap with the coupling is from another run, whose band edges were sought in another way.", "Coordinates of k are in the reciprocal axes of the conventional cell.", "The remaining notes are on the crystal's structure and ground state.", "Without spin–orbit coupling, the gap in r²SCAN+rVV10 of a halide of Tl or Pb is typically about 10% too narrow.", "With spin–orbit coupling a gap in r²SCAN+rVV10 is usually too narrow, so it needn't be nearer the real one than the gap without."], "values": {"r²SCAN_gap_without_the_coupling_eV": 2.55, "r²SCAN_gap_with_the_coupling_eV": 1.78, "valence_top_at": "near k = (0.08, 0.08, 1.25)", "conduction_bottom_at": "zone-boundary point k = (0, 0, 1.5)", "valence_spin_splitting_meV": 0, "valence_spin_splitting_coefficient_α_eV_Å": 0, "conduction_spin_splitting_meV": 0, "conduction_spin_splitting_coefficient_α_eV_Å": 0}, "structure": {"cell": {"a": 4.515, "c": 60.989}, "sites": [["Pb", "3a", 0, 0, 0], ["Pb", "6c", 0, 0, 0.4414], ["I", "6c", 0, 0, 0.1938], ["I", "6c", 0, 0, 0.3021], ["Br", "6c", 0, 0, 0.0821]], "relaxed_in": "r²SCAN+rVV10", "starting_structure": "a calculated one, made by putting other elements into a structure from the Materials Project or the Crystallography Open Database and relaxing it with the learned potential PET-OMat"}, "ground_state": {"method": "r²SCAN+rVV10", "program": "dft", "energy_above_hull_meV_per_atom": 16, "magnetic_order": "none"}, "notes_on_the_results": {"notes": ["Without the coupling, neither edge is a threefold level that lies clear of the other bands, so no split-off energy is given."]}, "run_times": {"this_property": ["r²SCAN single point, 2 runs (9 atoms): 9 s (25 k-points) and 23 s (128 k-points) on 4 vCPUs (Intel Xeon).", "r²SCAN single point with band energies, 5 runs (9 atoms, 25 k-points): from 12 s (bands at 14 k-points) to 29 s (bands at 36 k-points) on 4 vCPUs (Intel Xeon), summing to 82 s.", "r²SCAN+SOC single point with band energies (9 atoms, 25 k-points, with a search for the band edges over many further k-points): 8 s on 16 vCPUs (AMD EPYC).", "Together these used 9.7 vCPU-minutes."]}}